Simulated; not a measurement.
{"formula": "La2CuGa3", "space_group": "Fmmm", "property": "optical response and colour of a metal", "method": {"name": "r²SCAN", "program": "dft", "known_error": "In our tests on 21 metals, its reflectance near 633 nm missed the measured one by 4 percentage points in the median, but by 19 to 28 in copper, TiN and AuAl₂, and in an earlier test by 38 in VN."}, "notes": ["The spectrum is that of independent particles, without local fields or spin–orbit coupling. The free electrons' damping isn't calculated, but taken as 0.1 eV. The transitions between bands are smeared by 0.1 eV, and their lifetimes, which would smooth peaks and dips, are left out.", "A reflectance is a flat surface's at normal incidence, and the colour is that of its mirror reflection in daylight. They and ε are means over polarisations. The film is free-standing and has that mean ε, and the sunlight is AM1.5G. The sphere is far smaller than the wavelength, and a value for a range is a mean over photon energy. The dip is the lowest clear local minimum from 390 to 750 nm, and its place is only rough.", "r²SCAN misplaces the f levels of La, so the transitions from or to them are unreliable.", "The lowest plasmon is taken as the first energy at which ε₁ rises through zero with an ε₂ under 2, or under 5 if that zero is sharp. The strongest peak of energy loss can lie far higher. Over 8 eV ε₁ often grazes zero, so the plasmon can be many eV wide, and another zero could have counted. Its energy hasn't been tested against measurement."], "values": {"unscreened_plasma_energy_of_free_electrons_eV": 2.82, "least_unscreened_plasma_energy_over_polarisations_eV": 2.72, "polarisation_of_plasmon_and_onset": "none, as they are those of the mean ε", "lowest_plasmon_eV": 12.84, "interband_onset_eV": null, "reflectance_percent": {"450 nm": 45, "550 nm": 44, "633 nm": 43, "650 nm": 43}, "permittivity_at_633_nm": {"ε1": 3.5, "ε2": 13}, "dip_in_reflectance": {"wavelength_nm": 670, "reflectance_percent": 43}, "interband_ε2": {"0.5 eV": 73, "0.75 eV": 34, "1 eV": 24, "1.25 eV": 21, "1.5 eV": 13, "2 eV": 14, "3 eV": 9.4, "5 eV": 9.2}, "colour_CIELAB": {"L*": 73, "a*": -2, "b*": 0, "C*": 2}, "sunlight_absorbed_by_an_opaque_piece_percent": 49, "daylight_through_a_10_nm_film_percent": 31, "width_of_hyperbolic_range_eV": 0.0, "absorption_of_a_small_sphere_in_water_um2_per_um3": {"400 to 700 nm": 18, "700 to 1350 nm": 8.3}, "mean_interband_ε2_from_800_to_2500_nm": 29}, "structure": {"cell": {"a": 8.5, "b": 8.728, "c": 15.03}, "sites": [["La", "8f", 0.25, 0.25, 0.25], ["La", "8g", 0.2399, 0, 0], ["Cu", "8i", 0, 0, 0.1668], ["Ga", "8i", 0, 0, 0.3324], ["Ga", "16m", 0, 0.2482, 0.4161]], "relaxed_in": "r²SCAN", "starting_structure": "a calculated one from the Alexandria database"}, "ground_state": {"method": "r²SCAN", "program": "dft", "energy_above_hull_meV_per_atom": 23, "magnetic_order": "none"}, "notes_on_the_results": {"notes": ["The free electrons' plasma energy is 2.82 eV (2.8 along a, 2.9 along b and 2.7 along c). The mean ε₁ first rises through zero at 1.58 eV, but with an ε₂ of 13 that is too damped to count as a plasmon. The lowest zero that is sharp, or has little loss, is the plasmon at 12.84 eV.", "The mean ε₂ of the transitions between bands is already over 1 at 0.3 eV, the lowest energy that is looked at, so no onset is given. A clear window, in which it stays under 1 just above the plasmon, is looked for only where the plasmon lies under 5 eV.", "At 633 nm, depending on the polarisation, it reflects 45% along a, 42% along b and 43% along c, a contrast of 4 points by the unrounded values.", "The absorption of a small sphere of it in water has no strong, clear peak between 0.5 and 5 eV, but rises to 54 μm² per μm³ by 5 eV. The sphere's plasmon needs ε₁ near −3.5 and a small ε₂.", "From 2.50 eV to 3.14 eV, ε₁ is negative for one polarisation and positive for another, and that is the widest of several such stretches. But to count as hyperbolic it has to be larger in size than ε₂ in both, and no such range is 0.05 eV wide. Within that stretch it comes nearest at 2.88 eV, where ε is 1.5 + 8.9i along a, −0.53 + 11i along b and −1.3 + 11i along c."]}, "run_times": {"this_property": ["r²SCAN single point with independent-particle optics (12 atoms, 200 k-points, 100-point k-mesh for the optics, 208 bands, k·p interpolation between the k-points): 5.4 min on 4 vCPUs (Intel Xeon)."]}}